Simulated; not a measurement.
{"formula": "TbNi(SO4)(OH)3", "space_group": "Pnma", "property": "orbital make-up of the electronic states", "method": {"name": "r²SCAN+U (U = 2.4 eV on Ni), with Löwdin's projections of the states", "program": "our DFT code", "known_error": "In our tests on eleven compounds of Cr to Ni, VASP's U, which acts on other orbitals than our DFT code's, gave the d states 1 to 9 points more of the valence edge, in one made the lowest empty state another band's, and moved the d states' centre up by up to 0.4 eV and the anion's p down by up to 0.6 in the five where those were compared, while another choice of orbitals often changes a share by 10 to 60% of itself."}, "notes": ["Our DFT code projects the states on free atoms' orbitals, made orthogonal by Löwdin's method, and our own script averages over energy, so counts and shares are approximate.", "A shell's centre is the mean energy of the middle 80% of its filled states, over all its element's atoms, and its marks are the means around their 10% and 90% points. Its count includes its share of the bonds, so a formally empty shell has one too.", "What a shell has below the lowest energy that is counted, as in the 2s bands of N, O and F, is left out, so its count can be short.", "Energies are from the valence-band top, and states are counted down to −12 eV. A shell may have gaps between its marks, so its centre is a mean and needn't be a level. Weight in a distant band can pull a mark far out, and the centre too.", "The U lowers the filled states of the shell that it acts on and raises the empty ones, so these figures depend on its size.", "The shares of the highest filled and the lowest empty state are means over any states that are degenerate with them. Those within 0.3 eV can differ, since a flatter band nearby can outweigh that state.", "The rest of the states lies in shells that aren't named, such as most elements' outer s, or in no orbital, as between the atoms. Most metals' empty p shells aren't projected on, so their neighbours' counts and shares take in part of that weight.", "The d shell of Tb is wide enough to take in part of the neighbours' states, so its weight in the filled states can be too high.", "The remaining notes are on the crystal's structure and ground state.", "Tb is calculated as trivalent, with its 4f electrons held in the core, so their moment and levels are left out. Its PAW file is pslibrary's, regenerated with an added f projector that was set by agreement with VASP.", "Tb's filled 4f level can really lie above the anions' bands, and narrow the gap greatly.", "In our tests on oxides of divalent Mn or Ni, the gap in r²SCAN with a U was mostly too narrow, by up to 1.8 eV.", "r²SCAN+U can choose the wrong magnetic order, or give one to a crystal that really has none."], "values": {"filled_shells": {"Tb 5d": {"electrons_per_atom": 1.1, "centre_eV": -4.02, "lower_mark_eV": -7.7, "upper_mark_eV": -1.6}, "Ni 3d": {"electrons_per_atom": 8.2, "centre_eV": -2.25, "lower_mark_eV": -5.0, "upper_mark_eV": -0.7}, "H 1s": {"electrons_per_atom": 0.3, "centre_eV": -6.12, "lower_mark_eV": -7.4, "upper_mark_eV": -4.4}, "S 3p": {"electrons_per_atom": 1.2, "centre_eV": -7.22, "lower_mark_eV": -7.9, "upper_mark_eV": -4.3}, "O 2p": {"electrons_per_atom": 5.0, "centre_eV": -3.64, "lower_mark_eV": -7.3, "upper_mark_eV": -1.3}}, "shares_within_0.3_eV_of_the_valence_band_top_percent": {"O 2p": 60, "Ni 3d": 35, "Tb 5d": 2, "the rest": 4}, "shares_within_0.3_eV_of_the_conduction_band_bottom_percent": {"Ni 3d": 85, "O 2p": 7, "Tb 5d": 1, "S 3p": 1, "the rest": 5}, "shares_of_the_highest_filled_state_percent": {"O 2p": 57, "Ni 3d": 38, "Tb 5d": 1, "the rest": 4}, "shares_of_the_lowest_empty_state_percent": {"Ni 3d": 85, "O 2p": 7, "Tb 5d": 2, "S 3p": 1, "the rest": 5}}, "structure": {"cell": {"a": 6.993, "b": 7.228, "c": 10.315}, "sites": [["Tb", "4c", 0.2403, 0.25, 0.1967], ["Ni", "4a", 0, 0, 0], ["H", "4c", 0.2291, 0.25, 0.925], ["H", "8d", 0.0227, 0.0498, 0.7629], ["S", "4c", 0.1205, 0.25, 0.5541], ["O", "4c", 0.0525, 0.25, 0.4171], ["O", "4c", 0.1264, 0.25, 0.9886], ["O", "4c", 0.4607, 0.25, 0.8535], ["O", "8d", 0.0461, 0.5657, 0.8085], ["O", "8d", 0.237, 0.0815, 0.576]], "relaxed_in": "r²SCAN+U (U = 2.4 eV on Ni)", "starting_structure": "a measured one from the Crystallography Open Database"}, "ground_state": {"method": "r²SCAN+U", "program": "our DFT code", "energy_above_hull_meV_per_atom": 0, "magnetic_order_without_4f_moments": "antiferromagnetic"}, "run_times": {"this_property": ["Our DFT code, r²SCAN+U single point with density of states (52 atoms, 48 k-points, 384-point k-mesh for the density of states, spin-polarised): 4.8 min on 16 vCPUs (AMD EPYC)."]}}